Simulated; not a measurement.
{"formula": "Mg2RuPt9", "space_group": "P4/mmm", "property": "plasma frequency and Fermi velocity", "method": {"name": "r²SCAN", "program": "The DFT code and BoltzTraP2 26.3.1", "known_error": "In our tests on 28 metals, its plasma frequencies missed the measured ones by 13% in the median and were mostly too high, most of all in the magnets Fe and FeSn, at 1.7 and 2.6 times the measured."}, "notes": ["BoltzTraP2 interpolated the bands from 2686 irreducible k-points. The sums over the Fermi surface are at 300 K, without spin–orbit coupling. The plasma frequency is Drude's, unscreened. All electrons are taken to have one mean free path λ, which isn't calculated. Correlations that make electrons heavier are left out.", "These are the figures of the magnetic order that is given, and can change much with that order.", "The remaining notes are on the crystal's structure and ground state.", "The magnetic orders were compared without spin–orbit coupling, which is strong on Ru, and can change which is lowest.", "r²SCAN can give a metal moments that are too large, or that the real one lacks, and can choose the wrong order."], "structure": {"cell": {"a": 3.925, "c": 11.791}, "sites": [["Mg", "2g", 0, 0, 0.3357], ["Ru", "1a", 0, 0, 0], ["Pt", "1c", 0.5, 0.5, 0], ["Pt", "2e", 0, 0.5, 0.5], ["Pt", "2h", 0.5, 0.5, 0.3335], ["Pt", "4i", 0, 0.5, 0.1657]], "relaxed_in": "r²SCAN", "starting_structure": "a calculated one from the Alexandria database"}, "values": {"plasma_frequency_eV": 3.48, "rms_fermi_velocity_1e5_m_per_s": 3.15, "resistivity_times_mean_free_path_1e-16_ohm_m2": 14.1, "lowest_plasma_frequency_eV": 2.17, "highest_plasma_frequency_eV": 3.97, "resistivity_times_mean_free_path_along_best_axis_1e-16_ohm_m2": 10.9, "resistivity_times_mean_free_path_along_worst_axis_1e-16_ohm_m2": 34.2}, "ground_state": {"method": "r²SCAN", "program": "dft", "energy_above_hull_meV_per_atom": 16, "magnetic_order": "antiferromagnetic"}, "notes_on_the_results": {"notes": ["The plasma frequency is 3.97 eV in the ab plane and 2.17 along c, with a root mean square of 3.48. On their own k-mesh, these sums have 0.71 states per eV and atom at the Fermi level.", "The resistivity times λ is 10.9 × 10⁻¹⁶ Ω m² in the ab plane and 34.2 along c, with a harmonic mean of 14.1."]}, "run_times": {"this_property": ["r²SCAN single point with band energies, 32 runs (24 atoms, 324 k-points, spin-polarised): from 86 s (bands at 36 k-points) to 5.7 min (bands at 205 k-points) on 16 vCPUs, summing to 1.7 h.", "BoltzTraP2, band interpolation and Boltzmann transport, 6 runs (24 atoms, 44 bands): from 7 s (36 irreducible k-points) to 73 s (2,686 irreducible k-points) on 4 vCPUs (Intel Xeon), summing to 2.1 min.", "Together these used 27 vCPU-hours."]}}